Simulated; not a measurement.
{"formula": "AgZn2WO6", "space_group": "C2/m", "property": "magnetic ground state among collinear orders", "method": {"name": "r²SCAN", "program": "dft", "known_error": "On insulators without a U in our tests, it told rightly whether a magnet has a net moment or is an antiferromagnet in 124 of 135, missed measured ordered moments by 0.4 μB on average, and gave an order to 9 of 22 that really have none. Its competing phases and elements may have used any of our builds. Put on one zero, their energies agreed within 0.13 meV per atom in nine of ten, but about one magnetic run in fifty ended in another state."}, "notes": ["The moments are spins alone, and a site's is that within a sphere whose radius is about 0.4 of its atom's shortest bond.", "A label such as O2 counts that element's sites, in the structure's order.", "The values with spin–orbit coupling rest on a further run, with no atom moved and the spins started along c. All the others leave it out."], "caution": "Some of these results are doubtful; see the notes after them.", "structure": {"cell": {"a": 10.207, "b": 5.415, "c": 4.979, "beta": 118.1}, "sites": [["Ag", "2a", 0, 0, 0], ["Zn", "4i", 0.2507, 0, 0.8282], ["W", "2d", 0, 0.5, 0.5], ["O", "4i", 0.3371, 0, 0.5687], ["O", "8j", 0.1002, 0.2503, 0.8169]], "relaxed_in": "r²SCAN", "starting_structure": "a calculated one from the Materials Project"}, "values": {"magnetic_order": "antiferromagnetic", "kind_of_order_is_decided_in_this_method": true, "net_moment_μB_per_formula_unit": 0.0, "site_moments_μB": {"Ag": [0.42, -0.42], "O2": [0.1, -0.1]}, "with_spin_orbit": {"sizes_of_spin_moments_μB": {"Ag": 0.42}}, "without_it_on_the_same_k_points": {"sizes_of_spin_moments_μB": {"Ag": 0.42}}, "list_of_orders": [{"order": "the ground state's order (spins opposed in none of the Ag–Ag pairs at 4.98 Å, all at 5.42 Å and half at 5.78 Å)", "energy_meV_per_magnetic_atom": -8.7}, {"order": "spins opposed in all of the Ag–Ag pairs at 4.98 Å, all at 5.42 Å and half at 5.78 Å", "energy_meV_per_magnetic_atom": -6.7}, {"order": "spins opposed in all of the Ag–Ag pairs at 4.98 Å, none at 5.42 Å and none at 5.78 Å", "energy_meV_per_magnetic_atom": -2.8}, {"order": "spins opposed in all of the Ag–Ag pairs at 4.98 Å, none at 5.42 Å and all at 5.78 Å", "energy_meV_per_magnetic_atom": -1.0}, {"order": "parallel spins", "energy_meV_per_magnetic_atom": 0}]}, "ground_state": {"method": "r²SCAN", "program": "dft", "energy_above_hull_meV_per_atom": 90}, "notes_on_the_results": {"notes": ["By their coarse meshes of k-points, the list's energies can be several meV off.", "Learned potentials relaxed some other structures of this formula and put them higher, and DFT didn't calculate them, so one may still be lower.", "Spins are parallel out to 4.98 Å, and opposed in all of the Ag–Ag pairs at 5.42 Å and in half at 5.78 Å. The spins form alternating (110) layers, 4.6 Å apart.", "This is the lowest state found from seven collinear starts. The list's distances and energies, per Ag, are from rougher runs with fewer k-points, on the structure relaxed from parallel spins. With the full k-points, and relaxed only where that promised a gain, this state lies 8.6 meV per Ag below parallel spins. Relaxing this order promised next to no gain, so its structure is the one to which the parallel start relaxed. The list leaves out further states, from −0.9 up.", "Without a U, the gap in r²SCAN of a compound with moments on an open d shell can be several times too narrow."]}}